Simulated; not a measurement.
{"formula": "Sr4SnO6", "space_group": "R-3c", "property": "spin–orbit splittings at the band edges", "method": {"name": "r²SCAN with spin–orbit coupling", "program": "dft", "known_error": "In our tests on 11 semiconductors with no atom heavier than tellurium, r²SCAN's split-off energies were typically 5% under the measured ones (in Carrier and Wei, arXiv:cond-mat/0403409), while its gaps are usually too narrow, and its spin splittings have had only one test against measurement (Sakano et al., arXiv:1205.3005)."}, "notes": ["The bands, and so the gap, were made self-consistent with spin–orbit coupling, with no atom moved.", "The crystal has an inversion, which with time reversal keeps every level twofold, so no band's spins are split.", "Coordinates of k are in the reciprocal axes of the conventional cell.", "The remaining notes are on the crystal's structure and ground state.", "The gap in r²SCAN is typically 20 to 30% too narrow, by our tests."], "structure": {"cell": {"a": 9.895, "c": 12.044}, "sites": [["Sr", "6a", 0, 0, 0.25], ["Sr", "18e", 0.3597, 0, 0.25], ["Sn", "6b", 0, 0, 0], ["O", "36f", 0.0275, 0.1851, 0.3987]], "relaxed_in": "r²SCAN", "starting_structure": "a calculated one from the Alexandria database"}, "values": {"r²SCAN_gap_without_the_coupling_eV": 3.74, "r²SCAN_gap_with_the_coupling_eV": 3.74, "valence_top_at": "near k = (0, 0, 1.44)", "conduction_bottom_at": "Γ", "valence_spin_splitting_meV": 0, "valence_spin_splitting_coefficient_α_eV_Å": 0, "conduction_spin_splitting_meV": 0, "conduction_spin_splitting_coefficient_α_eV_Å": 0}, "ground_state": {"method": "r²SCAN", "program": "dft", "energy_above_hull_meV_per_atom": 25, "magnetic_order": "none"}, "notes_on_the_results": {"notes": ["Without the coupling, neither edge is a threefold level that lies clear of the other bands, so no split-off energy is given."]}, "run_times": {"this_property": ["r²SCAN+SOC single point with band energies (22 atoms, 32 k-points, with a search for the band edges over many further k-points): 17 s on 16 vCPUs (AMD EPYC)."]}}